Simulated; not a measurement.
{"title": "Electromigration barriers: the Si adatom on Ni2Si(001)", "crystal": {"formula": "Ni2Si", "structure": "δ phase", "space group": "Pnma (62)", "r²SCAN conventional cell's edges in Å, and its angles": [4.932, 3.698, 7.009, 90.0, 90.0, 90.0]}, "face": "An ideal cut, bare and relaxed, with no search for a reconstruction or segregation. It has Ni and Si outermost. Of this plane's 6 ideal cuts it's the lowest in r²SCAN, at the exact composition. Those cuts are all between whole layers. A face with only part of its top layer wasn't among them, and can be lower.", "method": "Plane-wave PAW DFT, in a periodic slab of 96 atoms, 8.5 Å thick, with its lowest layers held, about 15 Å of vacuum and a dipole correction, at the perfect crystal's lattice at 0 K, with no spin–orbit coupling or zero-point energy. The learned potential PET-MAD proposed the starting structures, and gives none of the values. Structures and vibrations are r²SCAN's, without spin, with 0.25 eV of Gaussian smearing and k-points about 0.21 Å⁻¹ apart. Energies are single points on an interpolated mesh that is twice as fine, extrapolated from 0.15 eV of smearing to none, each with a search for lower electronic and magnetic states at 0.32 Å⁻¹. PBEsol and RPBE take those structures, scaled to their own volumes of the crystal. The smooth cutoff's middle is 480 eV in r²SCAN and 360 eV in the others. The vibrations of form 2, form 3, the saddle of hop 6, the saddle of hop 8 and the saddle of hop 9 were run separately, in 54 minutes on an H100, and aren't among its listed runs.", "lab_check": "This method missed its lab check. The main method differed from 11 measured barriers of a metal's own adatom, on faces of Al, Cu, Ir, Rh and W, by 22% on average (9 too high), and gave no value for 1 more. Our limit for passing is 20%. Vacancies, formation energies and compounds' faces are unchecked.", "our_tests": "In r²SCAN, on pure metals, larger slabs moved 47 defects' easiest barriers on average by 5% of their mean size (0.29 eV at most, and 8 by over 10%), their formation energies by 10% (0.22 eV, and 22), and 39 activation energies by 4% (0.28 eV, and 7). Denser k-points moved barriers and activation energies by under 1% on average, and δD's prefactor by up to twofold. Compounds' faces weren't tested so. A search can miss a lower form or route. ", "about": "As this defect travels it carries 1 Si atom with it. A migration barrier is the highest saddle of the lowest route found on which the defect advances without end, over the lowest form that has the same atoms, which needn't lie on that route. How much it carries depends on its number too, so the activation energy adds its formation energy, with atoms taken from or given to the bulk. That is an effective energy at 300 °C, with the chemical potentials that the bulk's single defects set at the exact composition. δD is its number per area in equilibrium, with its vibrations' entropy, times its diffusion coefficient and an atom's volume, on a terrace with no steps or thermal expansion. Neither δD nor the activation energy is given where it forms for under 0.15 eV in this slab, since a face with so cheap a defect wouldn't stay as it was cut. Rates are from classical harmonic transition-state theory, with the forms in equilibrium with each other, and are poor for barriers under about 0.15 eV. All methods use r²SCAN's vibrations of all the free atoms, in which any mode under 0.8 THz counts as that, but for a saddle's unstable one. Diffusion is that of a walk on the listed hops. A hop with no prefactor of its own takes that of r²SCAN's limiting one, and a form with no vibrations of its own takes the entropy of r²SCAN's lowest. The walk's count of parallel paths can be threefold off. The temperatures stand for a working chip, an accelerated test and the hottest step in making its wiring, at zero pressure. The current's force isn't calculated here. Lengths are in Å, volumes in Å³, charges in e and moments in μB. Bader charges are rough, and are left out where the program found their basins unstable. In r²SCAN the Si adatom on (001) rests at 0 K as Ni vacancy, Si adatom and Ni adatom, which is 0.08 eV lower, and its barrier counts from there.", "search": {"about": "The potential tried the extra atom's hops, alone and in exchange with a neighbour. The defect could have at most two further misplaced atoms or empty sites, within about 5 Å, and no deeper than 1.6 Å. It sought no saddle over 7 eV. r²SCAN screened the likely hops by single points, and refined the lowest routes by climbing-image elastic bands.", "on the potential": {"forms": 13, "elastic bands": 236}, "in r²SCAN": {"single points": 37, "relaxations": 6, "elastic bands": 12}}, "effective formation energy of its lowest form, eV": {"r²SCAN": 0.8}, "supercell": [[11.0927, 0.0, 0.0], [0.0, 9.8632, 0.0], [0.0, 0.0, 24.0]], "top layers of the clean face, in r²SCAN": {"Si": {"mean Bader charge": 0.47}, "Ni": {"mean Bader charge": -0.33}}, "forms, with energies over each method's lowest": [{"form": 1, "energy, eV": {"r²SCAN": 0.0, "PBEsol": 0.05, "RPBE": 0.0}, "in r²SCAN": {"parts": [{"part": "Ni vacancy", "site's depth under the top": 0.3, "neighbours": {"Si": "2 at 2.19, 1 at 2.31, 1 at 2.48, 1 at 2.72", "Ni": "1 at 2.41, 1 at 2.45, 2 at 2.57, 1 at 2.74"}, "neighbours in the perfect cell": {"Si": "2 at 2.25, 1 at 2.46, 1 at 2.52", "Ni": "1 at 2.52, 3 at 2.59"}, "neighbours' mean Bader charges": {"Si": 0.44, "Ni": -0.39}}, {"part": "Si adatom", "height over the top": 0.87, "straight beneath": "Ni, 6.5 down", "neighbours": {"Ni": "1 at 2.30, 1 at 2.35, 1 at 2.40", "Si": "1 at 2.46, 1 at 2.56, 1 at 2.77"}, "Bader charge": 0.21}, {"part": "Ni adatom", "height over the top": 0.59, "straight beneath": "Ni, 6.9 down", "neighbours": {"Si": "2 at 2.24, 1 at 2.28, 1 at 2.30", "Ni": "1 at 2.49, 1 at 2.58"}, "Bader charge": -0.41}], "the parts' distances from each other": [2.31, 2.45, 2.3], "structure": {"elements, in order": "Si18Ni24Si19Ni36", "positions": [[2.7732, 3.8968, 6.5], [0.9244, 1.0348, 8.1031], [0.9244, 3.5006, 10.0044], [2.7732, 8.8284, 6.5], [0.9244, 5.9664, 8.1031], [0.9244, 8.4322, 10.0044], [6.4708, 3.8968, 6.5], [4.622, 1.0348, 8.1031], [4.622, 3.5006, 10.0044], [6.4708, 8.8284, 6.5], [4.622, 5.9664, 8.1031], [4.622, 8.4322, 10.0044], [10.1683, 3.8968, 6.5], [8.3195, 1.0348, 8.1031], [8.3195, 3.5006, 10.0044], [10.1683, 8.8284, 6.5], [8.3195, 5.9664, 8.1031], [8.3195, 8.4322, 10.0044], [2.7732, 1.6238, 6.8815], [0.9244, 3.3078, 7.7216], [2.7732, 4.7223, 8.7452], [2.7732, 2.2565, 9.3623], [2.7732, 6.5554, 6.8815], [0.9244, 8.2394, 7.7216], [2.7732, 9.6539, 8.7452], [2.7732, 7.1881, 9.3623], [6.4708, 1.6238, 6.8815], [4.622, 3.3078, 7.7216], [6.4708, 4.7223, 8.7452], [6.4708, 2.2565, 9.3623], [6.4708, 6.5554, 6.8815], [4.622, 8.2394, 7.7216], [6.4708, 9.6539, 8.7452], [6.4708, 7.1881, 9.3623], [10.1683, 1.6238, 6.8815], [8.3195, 3.3078, 7.7216], [10.1683, 4.7223, 8.7452], [10.1683, 2.2565, 9.3623], [10.1683, 6.5554, 6.8815], [8.3195, 8.2394, 7.7216], [10.1683, 9.6539, 8.7452], [10.1683, 7.1881, 9.3623], [2.7697, 1.4735, 11.6377], [2.7086, 3.9748, 13.5848], [0.8421, 0.9166, 15.008], [2.7661, 6.3685, 11.6436], [2.797, 8.8909, 13.5359], [0.8863, 6.0633, 15.0945], [6.4647, 1.4493, 11.6323], [6.4657, 4.0131, 13.5863], [4.621, 0.9931, 15.0068], [6.4725, 6.3718, 11.6314], [6.4535, 8.8953, 13.5567], [4.6277, 5.8241, 15.0329], [10.1802, 1.4761, 11.5009], [10.2377, 3.9262, 13.5337], [8.3936, 0.919, 15.0787], [10.1697, 6.3889, 11.6397], [10.157, 8.9904, 13.5838], [8.3182, 5.8859, 15.0388], [-0.8396, 2.4821, 15.8934], [0.949, 0.8648, 10.37], [2.7667, 4.0762, 11.2454], [0.9231, 2.7609, 12.3634], [0.9726, 0.2612, 12.7994], [2.7378, 1.7076, 13.9475], [0.9243, 5.7923, 10.3924], [2.7775, 9.0335, 11.2353], [0.9261, 7.6437, 12.2608], [0.93, 5.2211, 12.8994], [2.7596, 6.6171, 13.988], [0.9357, 8.3839, 14.6866], [4.6174, 0.8653, 10.3881], [6.4676, 4.0912, 11.2478], [4.6298, 2.6892, 12.2693], [4.6355, 0.2468, 12.8467], [6.5175, 1.7364, 13.9585], [4.5865, 3.3812, 14.6807], [4.6162, 5.7884, 10.3851], [6.4624, 9.0191, 11.2414], [4.6126, 7.6153, 12.2652], [4.606, 5.1723, 12.8301], [6.4779, 6.6217, 13.9559], [4.6211, 8.2804, 14.6954], [8.3011, 0.8548, 10.3788], [10.181, 4.1047, 11.2391], [8.3127, 2.714, 12.2512], [8.2565, 0.2426, 12.827], [10.1358, 1.6472, 13.703], [8.3555, 3.3696, 14.7279], [8.3243, 5.7905, 10.3865], [10.1689, 9.0394, 11.2496], [8.3147, 7.634, 12.2601], [8.3278, 5.1786, 12.8401], [10.1449, 6.7234, 13.94], [8.2957, 8.3451, 14.7126], [-0.8708, 4.7646, 15.6108]]}}}, {"form": 2, "energy, eV": {"r²SCAN": 0.08, "PBEsol": 0.05, "RPBE": 0.04}, "in r²SCAN": {"parts": [{"part": "Si adatom", "height over the top": 0.71, "straight beneath": "Ni, 7.0 down", "neighbours": {"Ni": "2 at 2.39, 1 at 2.69", "Si": "2 at 2.42, 1 at 2.50"}}], "its vibrations' entropy over form 1's, in k": 1.0, "its share of these defects at 300 °C": 0.15}}, {"form": 3, "energy, eV": {"r²SCAN": 0.08, "PBEsol": 0.0, "RPBE": 0.01}, "in r²SCAN": {"parts": [{"part": "Si on Ni's site", "site's depth under the top": 0.3}, {"part": "Ni adatom", "height over the top": 0.47, "straight beneath": "Ni, 6.7 down", "neighbours": {"Si": "1 at 2.18, 1 at 2.20, 1 at 2.28, 1 at 2.38", "Ni": "1 at 2.58, 1 at 2.64"}}], "the parts' distances from each other, from an antisite's lattice site": [2.14], "other atoms far off any site, with that distance": [["Si", 0.61]], "its vibrations' entropy over form 1's, in k": 0.8, "its share of these defects at 300 °C": 0.26}}, {"form": 4, "energy, eV": {"r²SCAN": 0.16, "PBEsol": 0.24, "RPBE": 0.1}, "in r²SCAN": {"parts": [{"part": "Ni vacancy", "site's depth under the top": 1.1}, {"part": "Si adatom", "height over the top": 0.77, "straight beneath": "Ni, 6.4 down", "neighbours": {"Ni": "2 at 2.31, 1 at 2.54", "Si": "2 at 2.42, 1 at 2.61"}}, {"part": "Ni adatom", "height over the top": 0.1, "straight beneath": "Ni, 6.4 down", "neighbours": {"Si": "2 at 2.16, 1 at 2.22, 1 at 2.54", "Ni": "2 at 2.64"}}], "the parts' distances from each other": [2.09, 1.94, 2.54]}}, {"form": 5, "energy, eV": {"r²SCAN": 0.22, "PBEsol": 0.18, "RPBE": 0.21}, "in r²SCAN": {"parts": [{"part": "Si adatom", "height over the top": 0.98, "straight beneath": "Ni, 6.6 down", "neighbours": {"Ni": "3 at 2.40", "Si": "2 at 2.48, 1 at 2.94"}}]}}, {"form": 6, "energy, eV": {"r²SCAN": 0.23, "PBEsol": 0.33, "RPBE": 0.13}, "in r²SCAN": {"parts": [{"part": "Ni vacancy", "site's depth under the top": 0.3}, {"part": "Ni vacancy", "site's depth under the top": 1.1}, {"part": "Si adatom", "height over the top": 0.94, "straight beneath": "Ni, 6.6 down", "neighbours": {"Ni": "1 at 2.27, 1 at 2.35, 1 at 2.40", "Si": "1 at 2.37, 1 at 2.46, 1 at 2.71"}}, {"part": "Ni adatom", "height over the top": 0.15, "straight beneath": "no atom", "neighbours": {"Si": "1 at 2.20, 2 at 2.23, 1 at 2.40", "Ni": "1 at 2.59, 1 at 2.77"}}, {"part": "Ni adatom", "height over the top": 0.59, "straight beneath": "Ni, 6.9 down", "neighbours": {"Si": "1 at 2.23, 3 at 2.28", "Ni": "1 at 2.47, 1 at 2.50"}}], "the parts' distances from each other": [2.59, 2.47, 3.52, 2.49, 2.19, 1.93, 3.48, 2.4, 2.27, 4.51], "other atoms far off any site, with that distance": [["Si", 1.08]]}}], "hops, with energies likewise": [{"hop": 1, "from form": 1, "to form": 3, "moves": ["Si goes 1.9 Å, from off the sites to Ni's site"], "saddle, eV": {"r²SCAN": 0.34, "PBEsol": 0.29, "RPBE": 0.25}}, {"hop": 2, "from form": 5, "to form": 2, "moves": ["Si goes 2.22 Å"], "saddle, eV": {"r²SCAN": 0.47, "PBEsol": 0.36, "RPBE": 0.42}}, {"hop": 3, "from form": 4, "to form": 6, "moves": ["Ni goes 2.31 Å, from Ni's site to off the sites"], "saddle, eV": {"r²SCAN": 0.58, "PBEsol": 0.66, "RPBE": 0.38}}, {"hop": 4, "from form": 2, "to form": 3, "moves": ["Ni goes 2.11 Å, from Ni's site to off the sites", "Si goes 2.07 Å, from off the sites to Si's site", "Si goes 1.78 Å, from Si's site to Ni's site"], "saddle, eV": {"r²SCAN": 0.64, "PBEsol": 0.62, "RPBE": 0.49}, "r²SCAN Vineyard prefactor from form 1, THz": 8.5}, {"hop": 5, "from form": 2, "to form": 3, "moves": ["Si goes 2.09 Å, from off the sites to Si's site", "Ni goes 2.09 Å, from Ni's site to off the sites", "Si goes 1.78 Å, from Si's site to Ni's site"], "saddle, eV": {"r²SCAN": 0.65, "PBEsol": 0.63, "RPBE": 0.5}, "r²SCAN Vineyard prefactor from form 1, THz": 14.0}, {"hop": 6, "from form": 4, "to form": 5, "moves": ["Ni goes 2.14 Å, from off the sites to Ni's site"], "saddle, eV": {"r²SCAN": 0.8, "PBEsol": 0.8, "RPBE": 0.66}, "r²SCAN Vineyard prefactor from form 1, THz": 10.0}, {"hop": 7, "from form": 5, "to form": 1, "moves": ["Ni goes 2.33 Å, from Ni's site to off the sites"], "saddle, eV": {"r²SCAN": 0.82, "PBEsol": 0.88, "RPBE": 0.7}, "r²SCAN Vineyard prefactor from form 1, THz": 9.0}, {"hop": 8, "from form": 2, "to form": 5, "moves": ["Si goes 2.74 Å"], "saddle, eV": {"r²SCAN": 0.87, "PBEsol": 0.85, "RPBE": 0.71}, "r²SCAN Vineyard prefactor from form 1, THz": 11.0}, {"hop": 9, "from form": 1, "to form": 6, "moves": ["Ni goes 2.03 Å, from Ni's site to off the sites", "Si goes 1.08 Å, from Si's site to off the sites"], "saddle, eV": {"r²SCAN": 0.85, "PBEsol": 0.91, "RPBE": 0.68}, "r²SCAN Vineyard prefactor from form 1, THz": 6.3}, {"hop": 10, "from form": 3, "to form": 5, "moves": ["Si goes 2.26 Å, from Ni's site to off the sites", "Ni goes 2.11 Å, from off the sites to Ni's site"], "saddle, eV": {"r²SCAN": 0.88, "PBEsol": 0.82, "RPBE": 0.72}, "r²SCAN Vineyard prefactor from form 1, THz": 50.0}, {"hop": 11, "from form": 5, "to form": 5, "moves": ["Si goes 3.7 Å"], "saddle, eV": {"r²SCAN": 0.96, "PBEsol": 1.0, "RPBE": 0.83}}], "directions": {"along [010]": {"the hops in one period of r²SCAN's route, each in some orientation and sense": [5, 4], "limiting hop": {"r²SCAN": 5, "PBEsol": 5, "RPBE": 5}, "migration barrier, eV": {"r²SCAN": 0.65, "PBEsol": 0.63, "RPBE": 0.5, "spread": "0.15 eV, or 26% of their mean size"}, "form 1 isn't on this route, whose barrier from its own lowest form is, in eV": {"r²SCAN": 0.57, "PBEsol": 0.63, "RPBE": 0.49}, "each method's limiting saddle over the plain Si adatom on (001), eV": {"r²SCAN": 0.57, "PBEsol": 0.58, "RPBE": 0.46}, "activation energy, with its formation, eV": {"r²SCAN": 1.44, "PBEsol": 1.44, "RPBE": 1.22, "spread": "0.22 eV, or 16% of their mean size"}, "rates": {"r²SCAN unstable mode, i THz": 2.3, "r²SCAN Vineyard prefactor from form 1, in the fixed cell, THz": 14.0, "prefactor in a method with another limiting hop or lowest form, from r²SCAN's vibrations of those, as used, THz": {"PBEsol": 6.1}, "log10 of the passages over one such saddle each way, per second, over the number of defects in the lowest form": {"100 °C": {"r²SCAN": 4.4, "PBEsol": 4.3, "RPBE": 6.5, "spread": 2.2}, "300 °C": {"r²SCAN": 7.5, "PBEsol": 7.3, "RPBE": 8.8, "spread": 1.5}, "400 °C": {"r²SCAN": 8.3, "PBEsol": 8.1, "RPBE": 9.4, "spread": 1.3}}}, "log10 of the defect's own diffusion coefficient at 300 °C, in cm²/s": {"r²SCAN": -8.0, "PBEsol": -8.1, "RPBE": -7.0}, "log10 of δD, in cm³/s": {"100 °C": {"r²SCAN": -29.6, "PBEsol": -29.5, "RPBE": -26.6, "spread": 3.0}, "300 °C": {"r²SCAN": -22.8, "PBEsol": -22.7, "RPBE": -20.8, "spread": 2.0}, "400 °C": {"r²SCAN": -20.9, "PBEsol": -20.8, "RPBE": -19.2, "spread": 1.7}}, "limiting saddle, in r²SCAN": {"moving atoms": [{"element": "Si", "off the straight line": 0.16, "neighbours": {"Ni": "1 at 2.32, 1 at 2.52, 1 at 2.87, 1 at 2.89", "Si": "1 at 2.40, 1 at 2.48, 1 at 2.51"}, "Bader charge": 0.18}, {"element": "Ni", "off the straight line": 0.05, "neighbours": {"Si": "1 at 2.13, 2 at 2.20", "Ni": "1 at 2.69"}, "Bader charge": -0.46}, {"element": "Si", "off the straight line": 0.18, "neighbours": {"Ni": "1 at 2.21, 2 at 2.24, 1 at 2.49, 1 at 2.65", "Si": "1 at 2.40"}, "Bader charge": 0.44}], "structure": {"elements, in order": "Si18Ni24Si19Ni36", "positions": [[2.7732, 3.8968, 6.5], [0.9244, 1.0348, 8.1031], [0.9244, 3.5006, 10.0044], [2.7732, 8.8284, 6.5], [0.9244, 5.9664, 8.1031], [0.9244, 8.4322, 10.0044], [6.4708, 3.8968, 6.5], [4.622, 1.0348, 8.1031], [4.622, 3.5006, 10.0044], [6.4708, 8.8284, 6.5], [4.622, 5.9664, 8.1031], [4.622, 8.4322, 10.0044], [10.1683, 3.8968, 6.5], [8.3195, 1.0348, 8.1031], [8.3195, 3.5006, 10.0044], [10.1683, 8.8284, 6.5], [8.3195, 5.9664, 8.1031], [8.3195, 8.4322, 10.0044], [2.7732, 1.6238, 6.8815], [0.9244, 3.3078, 7.7216], [2.7732, 4.7223, 8.7452], [2.7732, 2.2565, 9.3623], [2.7732, 6.5554, 6.8815], [0.9244, 8.2394, 7.7216], [2.7732, 9.6539, 8.7452], [2.7732, 7.1881, 9.3623], [6.4708, 1.6238, 6.8815], [4.622, 3.3078, 7.7216], [6.4708, 4.7223, 8.7452], [6.4708, 2.2565, 9.3623], [6.4708, 6.5554, 6.8815], [4.622, 8.2394, 7.7216], [6.4708, 9.6539, 8.7452], [6.4708, 7.1881, 9.3623], [10.1683, 1.6238, 6.8815], [8.3195, 3.3078, 7.7216], [10.1683, 4.7223, 8.7452], [10.1683, 2.2565, 9.3623], [10.1683, 6.5554, 6.8815], [8.3195, 8.2394, 7.7216], [10.1683, 9.6539, 8.7452], [10.1683, 7.1881, 9.3623], [2.7595, 1.4162, 11.6188], [2.7906, 3.8747, 13.3913], [1.0545, 1.0626, 15.1669], [2.7611, 6.4366, 11.5784], [2.6752, 8.99, 13.6769], [1.0073, 6.9058, 14.9407], [6.4644, 1.4829, 11.6125], [6.4582, 4.0496, 13.636], [4.6534, 0.8498, 15.0425], [6.4825, 6.3499, 11.6279], [6.4581, 8.9242, 13.5657], [4.6199, 5.8398, 15.043], [10.1718, 1.4616, 11.6706], [10.2268, 3.9754, 13.6115], [8.2743, 0.9618, 15.0234], [10.1804, 6.4011, 11.6777], [10.0382, 8.9576, 13.3751], [8.3008, 5.8682, 15.057], [2.3452, 5.0159, 15.577], [0.9153, 0.8645, 10.3945], [2.7678, 4.1602, 11.1851], [0.9364, 2.7537, 12.2535], [0.9045, 0.3024, 12.8832], [2.8397, 1.625, 13.9157], [1.0685, 3.2776, 14.7202], [0.9034, 5.8003, 10.4252], [2.7642, 8.9942, 11.2722], [0.9221, 7.6888, 12.4085], [0.9403, 5.2659, 13.0641], [2.9217, 6.7135, 13.811], [0.1365, 8.9257, 15.143], [4.6124, 0.8573, 10.3791], [6.4763, 4.065, 11.2648], [4.5873, 2.7057, 12.2408], [4.6388, 0.238, 12.8101], [6.4256, 1.7793, 13.93], [4.5451, 3.3874, 14.723], [4.6304, 5.7956, 10.3784], [6.4689, 9.0484, 11.232], [4.6749, 7.632, 12.2377], [4.6513, 5.1697, 12.8074], [6.4592, 6.6414, 13.9603], [4.6127, 8.3269, 14.6785], [8.3306, 0.8759, 10.3817], [10.1709, 4.1193, 11.2606], [8.3476, 2.7146, 12.2778], [8.2281, 0.3072, 12.8239], [10.2004, 1.6762, 14.0192], [8.3375, 3.3695, 14.6954], [8.3335, 5.7948, 10.3983], [10.1773, 9.0346, 11.1765], [8.2928, 7.6497, 12.2564], [8.3324, 5.1851, 12.8605], [10.0939, 6.7212, 13.9616], [8.306, 8.3788, 14.7154]]}}}, "across [010]": {"the hops in one period of r²SCAN's route, each in some orientation and sense": [7, 1, 5, 2], "limiting hop": {"r²SCAN": 7, "PBEsol": 10, "RPBE": 9}, "migration barrier, eV": {"r²SCAN": 0.82, "PBEsol": 0.82, "RPBE": 0.68, "spread": "0.14 eV, or 18% of their mean size"}, "each method's limiting saddle over the plain Si adatom on (001), eV": {"r²SCAN": 0.74, "PBEsol": 0.77, "RPBE": 0.65}, "activation energy, with its formation, eV": {"r²SCAN": 1.62, "PBEsol": 1.63, "RPBE": 1.41, "spread": "0.22 eV, or 14% of their mean size"}, "rates": {"r²SCAN unstable mode, i THz": 2.8, "r²SCAN Vineyard prefactor from form 1, in the fixed cell, THz": 9.0, "prefactor in a method with another limiting hop or lowest form, from r²SCAN's vibrations of those, as used, THz": {"PBEsol": 22.0, "RPBE": 6.3}, "log10 of the passages over one such saddle each way, per second, over the number of defects in the lowest form": {"100 °C": {"r²SCAN": 1.9, "PBEsol": 2.3, "RPBE": 3.6, "spread": 1.7}, "300 °C": {"r²SCAN": 5.7, "PBEsol": 6.1, "RPBE": 6.8, "spread": 1.1}, "400 °C": {"r²SCAN": 6.8, "PBEsol": 7.2, "RPBE": 7.7, "spread": 0.9}}}, "log10 of the defect's own diffusion coefficient at 300 °C, in cm²/s": {"r²SCAN": -8.7, "PBEsol": -8.6, "RPBE": -7.7}, "log10 of δD, in cm³/s": {"100 °C": {"r²SCAN": -31.1, "PBEsol": -30.9, "RPBE": -28.2, "spread": 2.9}, "300 °C": {"r²SCAN": -23.4, "PBEsol": -23.2, "RPBE": -21.5, "spread": 1.9}, "400 °C": {"r²SCAN": -21.2, "PBEsol": -21.1, "RPBE": -19.6, "spread": 1.6}}, "limiting saddle, in r²SCAN": {"moving atoms": [{"element": "Ni", "off the straight line": 0.04, "neighbours": {"Si": "1 at 2.12, 1 at 2.26, 1 at 2.31", "Ni": "2 at 2.70"}, "Bader charge": -0.29}], "structure": {"elements, in order": "Si18Ni24Si19Ni36", "positions": [[2.7732, 3.8968, 6.5], [0.9244, 1.0348, 8.1031], [0.9244, 3.5006, 10.0044], [2.7732, 8.8284, 6.5], [0.9244, 5.9664, 8.1031], [0.9244, 8.4322, 10.0044], [6.4708, 3.8968, 6.5], [4.622, 1.0348, 8.1031], [4.622, 3.5006, 10.0044], [6.4708, 8.8284, 6.5], [4.622, 5.9664, 8.1031], [4.622, 8.4322, 10.0044], [10.1683, 3.8968, 6.5], [8.3195, 1.0348, 8.1031], [8.3195, 3.5006, 10.0044], [10.1683, 8.8284, 6.5], [8.3195, 5.9664, 8.1031], [8.3195, 8.4322, 10.0044], [2.7732, 1.6238, 6.8815], [0.9244, 3.3078, 7.7216], [2.7732, 4.7223, 8.7452], [2.7732, 2.2565, 9.3623], [2.7732, 6.5554, 6.8815], [0.9244, 8.2394, 7.7216], [2.7732, 9.6539, 8.7452], [2.7732, 7.1881, 9.3623], [6.4708, 1.6238, 6.8815], [4.622, 3.3078, 7.7216], [6.4708, 4.7223, 8.7452], [6.4708, 2.2565, 9.3623], [6.4708, 6.5554, 6.8815], [4.622, 8.2394, 7.7216], [6.4708, 9.6539, 8.7452], [6.4708, 7.1881, 9.3623], [10.1683, 1.6238, 6.8815], [8.3195, 3.3078, 7.7216], [10.1683, 4.7223, 8.7452], [10.1683, 2.2565, 9.3623], [10.1683, 6.5554, 6.8815], [8.3195, 8.2394, 7.7216], [10.1683, 9.6539, 8.7452], [10.1683, 7.1881, 9.3623], [2.7874, 1.4669, 11.5609], [2.727, 4.035, 13.3238], [1.0297, 0.9144, 15.0842], [2.7775, 6.3976, 11.6567], [2.772, 8.9274, 13.5667], [0.9151, 5.8853, 15.0419], [6.4665, 1.4745, 11.6508], [6.4093, 3.9325, 13.6045], [4.5226, 0.8843, 15.0415], [6.4662, 6.3645, 11.6577], [6.4997, 8.9432, 13.5364], [4.6679, 6.1128, 15.1564], [10.1716, 1.4617, 11.6531], [10.1896, 4.0155, 13.631], [8.3475, 0.9973, 15.0019], [10.1596, 6.3827, 11.6234], [10.1742, 8.9034, 13.5458], [8.321, 5.8471, 15.0434], [2.7678, 2.1709, 16.154], [0.9135, 0.8618, 10.3947], [2.7796, 4.1315, 11.1479], [0.9311, 2.7374, 12.2555], [0.9088, 0.2621, 12.8705], [2.7799, 1.7894, 13.7818], [1.0882, 3.5053, 14.7679], [0.9266, 5.8027, 10.3781], [2.7763, 9.0381, 11.2483], [0.9229, 7.6502, 12.2471], [0.8654, 5.2292, 12.8244], [2.7751, 6.6553, 13.9741], [0.9192, 8.3098, 14.6956], [4.6401, 0.865, 10.3805], [6.4734, 4.0837, 11.2539], [4.6258, 2.7719, 12.3168], [4.6352, 0.2706, 12.8313], [6.4315, 1.6746, 13.9731], [3.693, 4.0722, 15.2124], [4.6242, 5.7934, 10.4089], [6.4725, 9.0457, 11.233], [4.6294, 7.6472, 12.257], [4.6731, 5.2201, 12.9837], [6.5015, 6.6903, 13.9666], [4.6432, 8.3654, 14.6778], [8.3171, 0.8764, 10.3914], [10.1602, 4.0876, 11.2597], [8.3282, 2.6899, 12.2879], [8.3567, 0.2529, 12.8367], [10.2607, 1.7576, 13.9983], [8.2941, 3.3758, 14.691], [8.3112, 5.7866, 10.3903], [10.1651, 9.0388, 11.2375], [8.3133, 7.6342, 12.2498], [8.303, 5.1732, 12.8521], [10.1516, 6.6449, 13.945], [8.3378, 8.3261, 14.6909]]}}}}, "for reference, copper's adatom on (111), calculated alike": {"migration barrier, eV": {"r²SCAN": 0.05, "PBEsol": 0.05, "RPBE": 0.05}, "activation energy, with its formation, eV": {"r²SCAN": 0.94, "PBEsol": 0.99, "RPBE": 0.75}}, "doubts": ["In r²SCAN the Si vacancy on (001) forms for under 0.15 eV, so in equilibrium this face wouldn't stay as it was cut.", "Some of these results are doubtful; see the notes after them."], "notes_on_the_results": {"doubts": ["In r²SCAN the Ni adatom on (001) forms for under 0.15 eV, so in equilibrium this face wouldn't stay as it was cut."]}, "run_times": ["r²SCAN relaxation of the crystal, and its stresses in each functional, in the DFT code (12 atoms): 153 s on 16 vCPUs (AMD EPYC).", "r²SCAN relaxation of the clean face in the DFT code (16 atoms): 43 s on 16 vCPUs (Intel Xeon).", "r²SCAN relaxation, 6 runs (96 to 97 atoms): 122 to 331 s each on 16 vCPUs (AMD EPYC 9755, Intel Xeon 6975P-C, Intel Xeon Platinum 8488C).", "r²SCAN single point, with a search for lower electronic states, in the DFT code, 2 runs (96 to 97 atoms): 27 to 38 s each on one H100.", "PBEsol single point, with a search for lower electronic states, in the DFT code, 17 runs (96 to 97 atoms): 157 to 607 s each on 16 vCPUs (AMD EPYC, AMD EPYC 9R45, Intel Xeon).", "RPBE single point, with a search for lower electronic states, in the DFT code, 17 runs (96 to 97 atoms): 189 to 721 s each on 16 vCPUs (AMD EPYC, AMD EPYC 9755, Intel Xeon).", "r²SCAN vibrations in the DFT code (96 atoms): 1,898 s on 16 vCPUs (AMD EPYC).", "search for forms and paths on a learned potential, 2 runs (97 atoms): 1,443 to 1,629 s each on 16 vCPUs (AMD EPYC).", "r²SCAN single points on proposed structures in the DFT code, 7 runs (97 atoms): 10 to 24 s each on one H100.", "r²SCAN climbing-image elastic band in the DFT code, 7 runs (97 atoms): 589 to 2,573 s each on 16 vCPUs (AMD EPYC, Intel Xeon).", "r²SCAN relaxation (97 atoms): 11 s on one H100.", "r²SCAN climbing-image elastic band in the DFT code, 5 runs (97 atoms): 40 to 52 s each on one H100.", "r²SCAN single point, with a search for lower electronic states, in the DFT code, 16 runs (97 atoms): 399 to 1,493 s each on 16 vCPUs (AMD EPYC, Intel Xeon).", "r²SCAN vibrations, for some of the atoms, in the DFT code, 18 runs (97 atoms): 174 to 201 s each on one H100.", "r²SCAN vibrations, for some of the atoms, in the DFT code, 2 runs (97 atoms): 7,024 to 15,001 s each on 16 vCPUs (AMD EPYC, Intel Xeon).", "PBEsol single point, with a search for lower electronic states, in the DFT code (97 atoms): 15 s on one H100.", "RPBE single point, with a search for lower electronic states, in the DFT code (97 atoms): 16 s on one H100."]}